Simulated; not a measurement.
{"formula": "Al17O21N3", "space_group": "P1", "property": "point defect", "of": {"defect": "C on O's site", "site": ["O", "1a", 0.1456, 0.904, 0.1723]}, "method": {"name": "HSE06 supercell at one k-point, with the atoms held where r²SCAN left them after a search in PBEsol, and corrected for its size", "program": "VASP 6.6.1, with our DFT code for the band gap and the permittivities, and pydefect 0.10.1 for the correction"}, "notes": ["Charges from +4 to −2 were calculated, in a supercell of 82 atoms whose images lie 9.6 Å apart. There, at one mean-value k-point, away from Γ, VASP relaxed 25 defect structures with PBEsol, and then, with r²SCAN, the best at each charge that the defect held. A relaxation stops, often at its first step in the second functional, once it is predicted to gain under 4 meV more in the first or 8 meV in the second, and that gain is counted. One that runs out of steps may have up to 50 meV left. The size correction (after Kumagai and Oba) uses a static permittivity of 8.9 to 9.5 by axis. Of three sites it is on the one that is lowest at a charge of −2, by 0.57 and 1.60 eV in PBEsol. Its other charges were started only there, and on another site its levels may differ. Of the 21 sites that O has, only three were calculated.", "The remaining notes are on the crystal's structure and ground state.", "The gap in r²SCAN is typically 20 to 30% too narrow, by our tests."], "caution": "Some of these results are doubtful; see the notes after them.", "structure": {"cell": {"a": 5.656, "b": 7.923, "c": 9.643, "alpha": 66.24, "beta": 73, "gamma": 89.6}, "sites": [["Al", "1a", 0, 0, 0], ["Al", "1a", 0.0035, 0.9971, 0.5058], ["Al", "1a", 0.0824, 0.7012, 0.8335], ["Al", "1a", 0.1705, 0.1707, 0.6706], ["Al", "1a", 0.1809, 0.6571, 0.1637], ["Al", "1a", 0.2632, 0.6252, 0.5082], ["Al", "1a", 0.3358, 0.3366, 0.8489], ["Al", "1a", 0.3517, 0.3309, 0.3306], ["Al", "1a", 0.419, 0.0327, 0.1677], ["Al", "1a", 0.5026, 0.9963, 0.5072], ["Al", "1a", 0.5951, 0.9652, 0.8413], ["Al", "1a", 0.6521, 0.6619, 0.6833], ["Al", "1a", 0.6692, 0.6589, 0.1627], ["Al", "1a", 0.744, 0.3687, 0.505], ["Al", "1a", 0.8243, 0.3295, 0.8465], ["Al", "1a", 0.8287, 0.8228, 0.3447], ["Al", "1a", 0.9233, 0.294, 0.1779], ["O", "1a", 0.0096, 0.2475, 0.0021], ["O", "1a", 0.0145, 0.2391, 0.5029], ["O", "1a", 0.1456, 0.904, 0.1723], ["O", "1a", 0.1682, 0.4164, 0.1891], ["O", "1a", 0.1678, 0.4046, 0.6833], ["O", "1a", 0.1694, 0.9242, 0.6612], ["O", "1a", 0.3206, 0.089, 0.843], ["O", "1a", 0.3272, 0.0814, 0.3427], ["O", "1a", 0.338, 0.5754, 0.8327], ["O", "1a", 0.3429, 0.5828, 0.3256], ["O", "1a", 0.4944, 0.7577, 0.0202], ["O", "1a", 0.504, 0.2407, 0.9958], ["O", "1a", 0.6619, 0.4175, 0.6837], ["O", "1a", 0.6679, 0.4205, 0.1813], ["O", "1a", 0.6804, 0.9111, 0.6662], ["O", "1a", 0.6897, 0.9046, 0.1726], ["O", "1a", 0.8415, 0.0676, 0.3468], ["O", "1a", 0.8399, 0.5764, 0.8219], ["O", "1a", 0.8477, 0.5951, 0.326], ["O", "1a", 0.9982, 0.7589, 0.5003], ["O", "1a", 1.0001, 0.7455, 0.0138], ["N", "1a", 0.4823, 0.2355, 0.5063], ["N", "1a", 0.5239, 0.7585, 0.506], ["N", "1a", 0.8615, 0.0944, 0.8359]], "relaxed_in": "r²SCAN", "starting_structure": "a calculated one from the Materials Project"}, "values": {"host_band_gap_eV": 5.87, "stable_charges": [4, 2, 1, 0, -1, -2], "further_charges_may_be_stable": true, "transition_levels": [{"charges": "+4/+2", "above_valence_band_eV": 1.04, "below_conduction_band_eV": 4.83}, {"charges": "+2/+1", "above_valence_band_eV": 1.09, "below_conduction_band_eV": 4.78}, {"charges": "+1/0", "above_valence_band_eV": 1.81, "below_conduction_band_eV": 4.06}, {"charges": "0/-1", "above_valence_band_eV": 2.07, "below_conduction_band_eV": 3.8}, {"charges": "-1/-2", "above_valence_band_eV": 3.46, "below_conduction_band_eV": 2.41}]}, "ground_state": {"method": "r²SCAN", "program": "our DFT code", "energy_above_hull_meV_per_atom": 52, "magnetic_order": "none"}, "notes_on_the_results": {"notes": ["VASP then ran HSE06 on seven of the defect's structures and on the perfect cell, with the atoms held. Those are the states that were stable in r²SCAN or might become so, and the hybrid hasn't tested any other charge. The valence-band top is the perfect cell's highest level, moved by r²SCAN's step from its k-point to the true top, and the gap of 5.9 eV is HSE06's by our DFT code.", "As the Fermi level rises through the gap, the defect's charge goes from +4 to +2, then +1, then 0, then −1, then −2. (+4/+2) lies 1.04 eV above the valence-band top and 4.83 eV below the conduction-band bottom. It takes more than one electron at once (negative U), and there the charge +3 lies 0.83 eV higher. (+2/+1) lies 1.09 eV above the valence-band top and 4.78 eV below the conduction-band bottom. (+1/0) lies 1.81 eV above the valence-band top and 4.06 eV below the conduction-band bottom. (0/−1) lies 2.07 eV above the valence-band top and 3.80 eV below the conduction-band bottom. (−1/−2) lies 3.46 eV above the valence-band top and 2.41 eV below the conduction-band bottom.", "Counting from the valence-band top, the study from r²SCAN's energies, in the same gap, has (+4/+1) at 0.96 eV; (+1/0) at 1.90 eV; (0/−1) at 2.03 eV; (−1/−2) at 3.67 eV.", "At a charge of −2, it has 4 Al at 1.83 to 1.92 Å, where O had 4 Al at 1.84 to 2.00 Å. At a charge of −1, with one unpaired electron and 60% of the atoms' spin on one C, it has 4 Al at 1.87 to 2.00 Å, where O had 4 Al at 1.84 to 2.00 Å. At a charge of 0, it has 4 Al at 1.89 to 2.29 Å and 1 O at 1.90 Å, where O had 4 Al at 1.84 to 2.00 Å, and lies 0.3 Å off the site. At a charge of +1, with one unpaired electron and 68% of the atoms' spin on one C, it has 1 O at 1.61 Å and 2 Al at 1.92 to 2.01 Å, where O had 4 Al at 1.84 to 2.00 Å (of which 2 Al are now 2.15 to 2.64 Å away), and lies 0.6 Å off the site. At a charge of +2, it has 2 O at 1.57 Å and 3 Al at 1.96 to 2.16 Å, where O had 4 Al at 1.84 to 2.00 Å (of which 1 Al is now 3.15 Å away), and lies 1.1 Å off the site.", "No charge more positive than +4 was calculated, though it may reach one, so a level may be missing. Only the nearest neighbours are listed, so longer bonds may be left out.", "In the study in r²SCAN, the last hole at a charge of +4 and +2 is bound hardly more deeply, if at all, than one that traps itself in the perfect crystal, which gains 1.18 eV with its self-interaction avoided. So it may belong or pass to the host, and those charges may not be stable. HSE06 often makes so wide a gap too narrow, by a few tenths of an eV or, in the widest, by over 2 eV, so levels may lie further from one edge or both than is given, and one just inside the true gap may be missed."], "on_the_method": {"known_error": "Only two deep acceptors' levels were checked, which were 0.06 and 0.13 eV deeper than measured."}}, "run_times": {"this_property": ["Our DFT code, r²SCAN single point (41 atoms, 36 k-points): 31 s on 4 vCPUs (Intel Xeon 6975P-C).", "Our DFT code, HSE06 single point with band energies (41 atoms, 16 k-points, bands at 2 k-points): 3.2 min on 16 vCPUs (AMD EPYC).", "Our DFT code, r²SCAN single point with band energies (41 atoms, 54 k-points, bands at 4 k-points): 38 s on 4 vCPUs (AMD EPYC 9R45).", "Our DFT code, r²SCAN DFPT Γ-point phonons, permittivity and Born charges with their ground state (41 atoms, 36 k-points, further k-points of its own for the field's response): 2.4 min on 16 vCPUs (AMD EPYC).", "pydefect, finite-size charge corrections, 33 runs: 2 to 3 s each on 4 vCPUs, summing to 74 s.", "Its runs, timed or not, include those on the perfect crystal, and the semilocal search for the defect's structures."]}}